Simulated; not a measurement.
{"series": "dissociative adsorption, as the crystal changes (reaction: Si(SiH₃)₄(g) → Si(SiH₃)₃* + SiH₃*; face: (001)-2×1; cover of the other sites: none; site: whichever two nearby dimer atoms give the lowest path)", "what_changes": "the crystal", "about": "These values are gathered from the members' own records, and the series may have further members that aren't given here. A pair of members is compared in the methods that have both. The methods disagree on it if two put it in opposite orders, each by more than any stated margin, and it's otherwise too close to tell if one is within that margin. Signs are counted likewise. A percentage is null where the mean size is within the margin. Agreement between methods doesn't show that they're right.", "quantities": [{"quantity": "the adsorption energy, in eV", "methods_and_checks": ["Plane-wave PAW DFT on slabs in the DFT code, with no zero-point terms. A learned potential proposed the structures, r²SCAN+rVV10 converged them, and any other method is a single point on those. This sort of step missed our check against measurements. Against 3 measured activation energies of hydrides' and HCl's sticking on Si(001) and Ge(001), with zero-point terms added and the lowest of our mechanisms for each, r²SCAN+rVV10 was off by 0.33 eV on average (98% of their mean size), and too low in each. On the same structures the error was 0.26 eV (77%) in HSE06-D3(BJ), 0.21 eV (62%) in rev-vdW-DF2, 0.19 eV (57%) in RPBE. An apparent activation energy of sticking is only a rough measure of the saddle's energy from the gas. RPBE has no dispersion term, so can put a state that dispersion binds, as it does a large adsorbed molecule, far too high. The methods' agreement is therefore also counted without it."], "members": [{"member": "Ge, at whichever two nearby dimer atoms give the lowest path (bare Ge and bare Ge)", "r²SCAN+rVV10": -0.95, "HSE06-D3(BJ)": -1.37, "rev-vdW-DF2": -0.74, "RPBE": 0.8}, {"member": "Si, at whichever two nearby dimer atoms give the lowest path (bare Si and bare Si)", "note": "Its own record lists a doubt.", "r²SCAN+rVV10": -0.95, "HSE06-D3(BJ)": -1.29, "rev-vdW-DF2": -0.92, "RPBE": 0.21}], "agreement": {"margin": 0.03, "all methods but RPBE": {"on_each_member's_sign": {"agree": 2, "disagree": 0}, "on_each_pair's_order": {"agree": 0, "disagree": 1}}, "all methods": {"on_each_member's_sign": {"agree": 0, "disagree": 2}, "on_each_pair's_order": {"agree": 0, "disagree": 1}}, "HSE06-D3(BJ) against r²SCAN+rVV10": {"on_each_member's_sign": {"agree": 2, "disagree": 0}, "on_each_pair's_order": {"agree": 0, "disagree": 0, "too_close_to_tell": 1}, "mean_difference": -0.38, "mean_absolute_difference_as_percent_of_the_mean_size": 40.0, "mean_absolute_difference_in_changes_between_members_as_percent_of_their_mean_size": null}, "rev-vdW-DF2 against r²SCAN+rVV10": {"on_each_member's_sign": {"agree": 2, "disagree": 0}, "on_each_pair's_order": {"agree": 0, "disagree": 0, "too_close_to_tell": 1}, "mean_difference": 0.12, "mean_absolute_difference_as_percent_of_the_mean_size": 12.6, "mean_absolute_difference_in_changes_between_members_as_percent_of_their_mean_size": null}, "RPBE against r²SCAN+rVV10": {"on_each_member's_sign": {"agree": 0, "disagree": 2}, "on_each_pair's_order": {"agree": 0, "disagree": 0, "too_close_to_tell": 1}, "mean_difference": 1.46, "mean_absolute_difference_as_percent_of_the_mean_size": 153.2, "mean_absolute_difference_in_changes_between_members_as_percent_of_their_mean_size": null}}}, {"quantity": "the reaction energy, in eV", "methods_and_checks": ["Plane-wave PAW DFT on slabs in the DFT code, with no zero-point terms. A learned potential proposed the structures, r²SCAN+rVV10 converged them, and any other method is a single point on those. This sort of step missed our check against measurements. Against 3 measured activation energies of hydrides' and HCl's sticking on Si(001) and Ge(001), with zero-point terms added and the lowest of our mechanisms for each, r²SCAN+rVV10 was off by 0.33 eV on average (98% of their mean size), and too low in each. On the same structures the error was 0.26 eV (77%) in HSE06-D3(BJ), 0.21 eV (62%) in rev-vdW-DF2, 0.19 eV (57%) in RPBE. An apparent activation energy of sticking is only a rough measure of the saddle's energy from the gas. RPBE has no dispersion term, so can put a state that dispersion binds, as it does a large adsorbed molecule, far too high. The methods' agreement is therefore also counted without it."], "members": [{"member": "Ge, at whichever two nearby dimer atoms give the lowest path (bare Ge and bare Ge)", "r²SCAN+rVV10": -2.4, "HSE06-D3(BJ)": -2.79, "rev-vdW-DF2": -2.03, "RPBE": -0.77}, {"member": "Si, at whichever two nearby dimer atoms give the lowest path (bare Si and bare Si)", "note": "Its own record lists a doubt.", "r²SCAN+rVV10": -3.07, "HSE06-D3(BJ)": -3.43, "rev-vdW-DF2": -2.87, "RPBE": -1.52}], "agreement": {"margin": 0.03, "all methods but RPBE": {"on_each_member's_sign": {"agree": 2, "disagree": 0}, "on_each_pair's_order": {"agree": 1, "disagree": 0}}, "all methods": {"on_each_member's_sign": {"agree": 2, "disagree": 0}, "on_each_pair's_order": {"agree": 1, "disagree": 0}}, "HSE06-D3(BJ) against r²SCAN+rVV10": {"on_each_member's_sign": {"agree": 2, "disagree": 0}, "on_each_pair's_order": {"agree": 1, "disagree": 0}, "mean_difference": -0.375, "mean_absolute_difference_as_percent_of_the_mean_size": 13.7, "mean_absolute_difference_in_changes_between_members_as_percent_of_their_mean_size": 4.5}, "rev-vdW-DF2 against r²SCAN+rVV10": {"on_each_member's_sign": {"agree": 2, "disagree": 0}, "on_each_pair's_order": {"agree": 1, "disagree": 0}, "mean_difference": 0.285, "mean_absolute_difference_as_percent_of_the_mean_size": 10.4, "mean_absolute_difference_in_changes_between_members_as_percent_of_their_mean_size": 25.4}, "RPBE against r²SCAN+rVV10": {"on_each_member's_sign": {"agree": 2, "disagree": 0}, "on_each_pair's_order": {"agree": 1, "disagree": 0}, "mean_difference": 1.59, "mean_absolute_difference_as_percent_of_the_mean_size": 58.1, "mean_absolute_difference_in_changes_between_members_as_percent_of_their_mean_size": 11.9}}}]}